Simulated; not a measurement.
{"formula": "Ti3InN", "space_group": "Pm-3m", "property": "dilute substitutional solute", "of": {"solute": "O", "on_the_site_of": "N"}, "method": {"name": "r²SCAN supercell, relaxed in a fixed cell and corrected for its strain", "program": "dft", "known_error": "In pure non-magnetic metals, plain r²SCAN missed 22 measured heats of solution by 0.13 eV on average and up to 0.5, 32 changes of volume by 0.6 Å³ and up to 3.8, with transition metals' the worst, and 18 bindings with a vacancy by 0.07 eV and up to 0.2, and all three heats at saturation were 0.3 to 0.7 eV too high; no compound was checked; no magnet was checked in this functional."}, "notes": ["One atom of O took the place of one of N in an antiferromagnetic supercell of 60 atoms that repeats every 9.5 Å, and the atoms were relaxed in the fixed cell.", "The remaining notes are on the crystal's structure and ground state.", "A real form can lie above another if it is made at high pressure or temperature. DFT can also misrank two forms, as r²SCAN puts rutile above anatase, and hcp Co above bcc."], "caution": "The crystal's structure or ground state is in some doubt; see the notes after the results.", "values": {"replaces": "N", "heat_of_solution_from_its_element_eV": -5.34, "chemical_potential_of_the_replaced_atom_for_that_heat_from_its_element_eV": -4.05, "heat_of_solution_at_saturation_eV": 0.33, "change_of_volume_Å3_per_solute_atom": 0.5}, "structure": {"cell": {"a": 4.194}, "sites": [["Ti", "3c", 0, 0.5, 0.5], ["In", "1a", 0, 0, 0], ["N", "1b", 0.5, 0.5, 0.5]], "relaxed_in": "r²SCAN", "starting_structure": "a calculated one from the Materials Project"}, "ground_state": {"method": "r²SCAN", "program": "dft", "energy_above_hull_meV_per_atom": 28, "magnetic_order": "antiferromagnetic"}, "notes_on_the_results": {"notes": ["Its heat of solution on N is −5.34 eV, counted from O₂ molecules, so dissolving it gives off heat. By these energies the host lies above a mixture of other phases, and so can't grow in equilibrium. The conditions that those would set stand in for its growth, with a chemical potential, counted from the element at 0 K, of −4.05 eV for N. At saturation the heat on N is 0.33 eV, with chemical potentials, counted from the elements at 0 K, of −5.66 eV for O and −4.05 eV for N, in equilibrium with solid Ti₆In₂N (structure by analogy) and solid Ti₆In₂O from OQMD. That heat depends on how stable solid Ti₆In₂N and solid Ti₆In₂O really are, for which only a predicted structure was used. The higher the heat at saturation, the less dissolves there. The other elements' sites weren't calculated, and may be cheaper. The host lies 25 meV per atom above its competing phases of other formulas, and is taken as level with them for the chemical potentials, which is a convention: setting them by the host and some of those phases could move a heat by many times that much.", "Relaxing moves the nearest atoms: 6 Ti by 0.02 Å outwards. The O stays on the site, and as nearest neighbours has 6 Ti at 2.05 to 2.15 Å. By the cell's stress and the host's bulk modulus, each atom of O would swell the crystal by 0.5 Å³, or 3% of a mean atom's volume. The O itself has next to no moment. The cell has a net moment of 0.42 μB.", "No site between the atoms was calculated. The cell was relaxed again after the O had been pushed 0.3 Å off its place, so that no symmetry could hold it. That gained no more than 0.02 eV. A lower form may still have been missed. Zero-point motion and the entropy of vibrations are left out.", "The remaining notes are on the crystal's structure and ground state.", "The crystal lies 28 meV per atom above another structure of this formula, one from OQMD in space group Cmcm.", "DFT often gives a metal weak moments that the real one lacks, so this one's may not be real.", "In its magnetic order, a distortion strains the crystal by up to 2.8% and shifts atoms by up to 0.02 Å, which is averaged out in the structure that is given."]}, "run_times": {"this_property": ["Choice of a supercell: 3 s on 16 vCPUs (AMD EPYC).", "r²SCAN single point (10 atoms, 960 k-points, spin-polarised): 79 s on 16 vCPUs (AMD EPYC).", "r²SCAN single point, 3 runs (spin-polarised): from 74 s (10 atoms, 960 k-points) to 6.2 min (60 atoms, 160 k-points) on 16 vCPUs (AMD EPYC), summing to 9.0 min.", "r²SCAN relaxation in a fixed cell, 3 runs (60 atoms, 3×3×3 k-mesh, spin-polarised): from 2.3 min (4 steps) to 4.2 min (6 steps) on 16 vCPUs (AMD EPYC), summing to 8.9 min.", "Together these used 5.1 vCPU-hours.", "Its runs, timed or not, include those on the perfect crystal, but not any shared ones behind its elements' energies and its competing phases."]}}